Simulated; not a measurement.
{"formula": "Ba4B11O20F", "space_group": "Cmc2_1", "property": "the gap in a hybrid that is tuned to an exact condition in this crystal", "method": {"name": "an optimally tuned hybrid, starting from the crystal as relaxed in r²SCAN", "program": "Our DFT code; Quantum ESPRESSO 7.5 and the patched development version 8.0dev_s227 for the tuning; Wannier90 4.0.3", "run_in": "an optimally tuned hybrid with spin–orbit coupling", "in_general": "It is a PBE-based variant of Wing et al.'s hybrid (arXiv:2012.03278). Exact exchange has a share 1/ε∞ at long range. At short range it is tuned until removing an electron from a valence Wannier function costs its level's depth. Elements beyond Ni bring spin–orbit coupling. On 16 simple solids' measured cells, ours missed measured gaps by 0.13 eV on average, 0.4 at worst, allowing for omitted zero-point motion. Quantum ESPRESSO gives the energies, Wannier90 the function, pydefect the images' term and our DFT code the bands. Our own scripts find the share and the function's level and spread, and take spin–orbit coupling and off-mesh edges from a simpler hybrid.", "caveats": ["With r²SCAN's permittivity in place of a hybrid's, this version's gaps lay 0.1 eV under the published method's on average in 16 solids, and 0.3 eV under at most."]}, "notes": ["The crystal as relaxed in r²SCAN was calculated, with no atom moved, in a hybrid based on PBE whose share of exact exchange changes smoothly with the distance between electrons, from one value to another, and is half-way at 1.3 Å. That distance, set by a range parameter of 0.2 per bohr, is held fixed. Quantum ESPRESSO and Wannier90 tuned the share, and our DFT code gave the bands.", "This is the gap of a rigid lattice. Zero-point motion narrows MgO's by 0.5 eV and LiF's by 1.2 (Miglio et al., arXiv:2011.12765; Engel et al., arXiv:2205.04265)."], "values": {"band_gap_by_the_optimally_tuned_hybrid_in_eV": 8.54, "excess_of_the_least_direct_gap_over_the_band_gap_by_the_optimally_tuned_hybrid_in_eV": 0, "tuned_share_of_exact_exchange_at_short_range_in_%": 35.3, "spread_of_the_Wannier_function_that_it's_tuned_on_in_Å²": 1.0}, "structure": {"cell": {"a": 18.841, "b": 10.727, "c": 8.648}, "sites": [["Ba", "4a", 0, 0.0845, 0], ["Ba", "4a", 0, 0.3283, 0.3689], ["Ba", "8b", 0.1728, 0.2519, 0.7037], ["B", "4a", 0, 0.3279, 0.7795], ["B", "8b", 0.0652, 0.4167, 0.0112], ["B", "8b", 0.148, 0.2536, 0.1033], ["B", "8b", 0.1627, 0.0993, 0.3143], ["B", "8b", 0.1798, 0.032, 0.0493], ["B", "8b", 0.19, 0.4671, 0.0295], ["O", "4a", 0, 0.2421, 0.6663], ["O", "4a", 0, 0.4761, 0.0544], ["O", "8b", 0.063, 0.369, 0.8481], ["O", "8b", 0.08, 0.3129, 0.1144], ["O", "8b", 0.1224, 0.4878, 0.5188], ["O", "8b", 0.1425, 0.1435, 0.0029], ["O", "8b", 0.1535, 0.0794, 0.4688], ["O", "8b", 0.1652, 0.0014, 0.214], ["O", "8b", 0.1713, 0.2185, 0.262], ["O", "8b", 0.203, 0.3409, 0.0395], ["O", "8b", 0.2434, 0.4471, 0.5291], ["F", "4a", 0, 0.0888, 0.2957]], "relaxed_in": "r²SCAN", "starting_structure": "a measured one from the Crystallography Open Database"}, "notes_on_the_results": {"notes": ["At long range the share is 37.3%, the inverse of the electronic permittivity, which by perturbation theory in r²SCAN is 2.68, the mean of the principal values 2.66, 2.67 and 2.71.", "The share at short range was tuned on a Wannier function of the topmost isolated valence bands (63 per formula unit). Of the functions nearest to O, which make up 100% of the levels near the valence top, it had the highest mean level in a first trial. Its centre is at O, and its spread is 1.00 Å².", "In exact theory, taking an electron out of the highest filled level costs just that level's depth. A solid's bands are too spread out to show whether a hybrid obeys this, so it is asked of the function. In a cell of 72 atoms, with 0.80 eV added for the hole's periodic images, taking the electron out cost 0.01 eV more than the depth at a share of 35%, and 0.17 eV less than the depth at a share of 39%. A straight line through those gives the tuned share, 35.3%. An error of a tenth in the images' term would move that by 1.8 points.", "Band gap in the tuned hybrid, with spin–orbit coupling: 8.54 eV, direct, at Γ. Without the coupling the band gap is the same."]}, "run_times": {"this_calculation": ["Our DFT code, r²SCAN DFPT permittivity and Born charges with their ground state (72 atoms, 16 k-points, further k-points of its own for the field's response): 71 s on 16 vCPUs (Intel Xeon).", "pydefect, image-charge correction: 2 s on 4 vCPUs (AMD EPYC).", "Our DFT code, PBE-based global hybrid single point with band energies (72 atoms, 9 k-points, bands at 6 k-points): 6.0 min on 32 vCPUs (AMD EPYC).", "Our DFT code, range-separated hybrid single point (72 atoms, 9 k-points): 4.2 min on 32 vCPUs (AMD EPYC).", "Our DFT code, r²SCAN+SOC single point with band energies (72 atoms, 8 k-points, with a search for the band edges over many further k-points): 99 s on 16 vCPUs (AMD EPYC).", "Our DFT code, PBE-based global hybrid+SOC single point with band energies (72 atoms, 9 k-points, bands at 2 k-points): 37 min on 32 vCPUs (Intel Xeon)."]}}